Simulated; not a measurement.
{"formula": "CsCe2CuTeSe3", "space_group": "Cmcm", "property": "altermagnetism and spin splitting", "method": {"name": "r²SCAN+rVV10", "program": "dft", "known_error": "Its classing of a given order agreed with a second analysis for all 137 antiferromagnets in our tests, so it is as sure as the calculated order and structure."}, "notes": ["These values belong to the calculated collinear order, which may well not be the real one, and another order would have others.", "In the calculated order, spins are opposed in half of the Ce–Ce pairs at 4.36 Å and in all at 4.78 Å. The real crystal's pattern can be another.", "The values leave out spin–orbit coupling.", "The remaining notes are on the crystal's structure and ground state.", "r²SCAN leaves the 4f electron of trivalent Ce at the Fermi level, which can make an insulator a metal. A partly filled 4f shell has several states in r²SCAN, and a calculation can end in one that is up to 0.1 eV per atom above the lowest.", "Beside the open 4f shell of trivalent Ce, Eu or Yb, the gap in r²SCAN+rVV10 usually opens at the 4f levels, and was 4 to 8 times too narrow in our tests on five oxides.", "r²SCAN+rVV10 can choose the wrong magnetic order, or give one to a crystal that really has none."], "values": {"is_altermagnet": false, "largest_spin_moment_within_a_sphere_μB": 1.02, "best_other_order_less_best_altermagnet_meV_per_magnetic_atom": -1.0}, "structure": {"cell": {"a": 4.362, "b": 15.327, "c": 14.752}, "sites": [["Cs", "4c", 0, 0.0993, 0.25], ["Ce", "8f", 0, 0.3568, 0.0637], ["Cu", "4c", 0, 0.8307, 0.25], ["Te", "4a", 0, 0, 0], ["Se", "4c", 0, 0.4141, 0.25], ["Se", "8f", 0, 0.2623, 0.6136]], "relaxed_in": "r²SCAN+rVV10", "starting_structure": "a calculated one from the Open Quantum Materials Database"}, "ground_state": {"method": "r²SCAN+rVV10", "program": "dft", "energy_above_hull_meV_per_atom": 0, "magnetic_order": "antiferromagnetic"}, "notes_on_the_results": {"notes": ["It isn't an altermagnet, since an inversion takes one spin's atoms to the other's, which makes the two spins' bands the same at every k-point. Of the orders that were searched, the best altermagnet lies 1 meV per Ce higher. That compares the best order of each sort on the structure and k-points of the search's rougher runs, and so leaves out what each gains by relaxing."]}}